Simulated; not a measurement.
{"formula": "YOs2Si2", "space_group": "I4/mmm", "property": "Mössbauer parameters", "of": {"nucleus": "189Os"}, "method": {"name": "r²SCAN", "program": "dft", "known_error": "These runs use's own PAW data, which differ from the ground state's."}, "notes": ["The parameters are for atoms at rest. Velocities are for the γ ray of 36.2 keV. The coupling is eQVzz, for the ground level's tabulated quadrupole moment Q of +860 mb (Stone, IAEA, INDC(NDS)-0833, 2021).", "The isomer shift is against a source of ¹⁸⁹Ir, from the density at the nucleus by a straight line that is fitted to the measured shifts of 5 sites. So few sites, none of them in an alloy, make the known error itself unsure, and three of them are complex ions, which we calculated in salts of our own choice. We haven't compared this nucleus's calculated couplings with measured ones.", "Spin–orbit coupling is left out, which can move the gradients at and beside Os. In our tests it moved some heavy elements' by next to nothing, and Bi's in Bi₂Se₃ by over half."], "values": {"sites": {"Os": {"isomer_shift_mm_per_s": 0.18, "quadrupole_coupling_mm_per_s": 13.08, "Vzz_1e21_V_per_m2": 18.4, "asymmetry": 0, "Vzz_axis": "along c"}}}, "structure": {"cell": {"a": 4.164, "c": 9.621}, "sites": [["Y", "2a", 0, 0, 0], ["Os", "4d", 0, 0.5, 0.25], ["Si", "4e", 0, 0, 0.3704]], "relaxed_in": "r²SCAN", "starting_structure": "a calculated one from the Materials Project"}, "ground_state": {"method": "r²SCAN", "program": "dft", "energy_above_hull_meV_per_atom": 0, "magnetic_order": "none"}, "notes_on_the_results": {"notes": ["By Löwdin's projections in the DFT code, Os's d orbitals hold 7.28 electrons, and dxy + dx²−y² − (dxz + dyz)/2 − dz² is −0.18, with z along the axis of Vzz. These counts move charge from anions to cations, so they compare only between sites with like neighbours, and to about 0.03 electron. A positive imbalance makes Vzz more positive, but uneven p orbitals, which aren't counted, often outweigh it."]}, "run_times": {"this_property": ["r²SCAN single point with electric field gradients (5 atoms, 4,800 k-points): 18 s on 4 vCPUs (Intel Xeon).", "r²SCAN single point with electric field gradients on a coarser k-mesh as a check (5 atoms, 2,304 k-points): 12 s on 4 vCPUs (Intel Xeon).", "r²SCAN single point (5 atoms, 1,125 k-points): 7 s on 4 vCPUs (AMD EPYC).", "Together these used 2.5 vCPU-minutes."]}}